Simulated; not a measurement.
{"formula": "Zr2Pt9Bi", "space_group": "P4/mmm", "property": "Bader charges", "method": {"name": "r²SCAN, with Bader's analysis of the density", "program": "our DFT code", "known_error": "In our tests on over 100 crystals, our DFT code's and VASP's mean charges of an element differed by 0.01 e in the median, and by about 0.3 e at most, in perchlorates, where our DFT code's match a calculation with all the electrons."}, "notes": ["Sites are numbered by element in the order of the structure's list, and are given only where an element's atoms differ by 0.05 e or more.", "A Bader charge is not an oxidation state: in a salt it's usually smaller, and in an alloy it also counts how the atoms share the space.", "Our own script averages the atoms' charges, and gives any maximum of the density on a bond between two like atoms of a non-metal or metalloid to those atoms.", "Electrons between the atoms, as in an electride, count as an atom's unless the density has a maximum there.", "The values leave out spin–orbit coupling."], "values": {"mean_charges_e": {"Zr": 1.97, "Pt": -0.54, "Bi": 0.93}, "charges_of_unlike_sites_e": {"Pt1": -0.45, "Pt2": -0.65, "Pt3": -0.57, "Pt4": -0.5}, "mean_basin_volumes_Å3": {"Zr": 11.4, "Pt": 17.9, "Bi": 17.4}}, "structure": {"cell": {"a": 4.052, "c": 12.256}, "sites": [["Zr", "2g", 0, 0, 0.3369], ["Pt", "1c", 0.5, 0.5, 0], ["Pt", "2e", 0, 0.5, 0.5], ["Pt", "2h", 0.5, 0.5, 0.3373], ["Pt", "4i", 0, 0.5, 0.1788], ["Bi", "1a", 0, 0, 0]], "relaxed_in": "r²SCAN", "starting_structure": "a calculated one from the Alexandria database"}, "ground_state": {"method": "r²SCAN", "program": "our DFT code", "energy_above_hull_meV_per_atom": 70, "magnetic_order": "none"}, "run_times": {"this_property": ["Our DFT code, r²SCAN single point with Bader charges (12 atoms, 432 k-points): 57 s on 4 vCPUs (Intel Xeon)."]}}